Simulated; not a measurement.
{"formula": "Pb2Mg(BO3)2", "space_group": "C2/m", "property": "Bader charges", "method": {"name": "r²SCAN, with Bader's analysis of the density", "program": "our DFT code", "known_error": "In our tests on over 100 crystals, our DFT code's and VASP's mean charges of an element differed by 0.01 e in the median, and by about 0.3 e at most, in perchlorates, where our DFT code's match a calculation with all the electrons."}, "notes": ["A Bader charge is not an oxidation state: in a salt it's usually smaller, and in an alloy it also counts how the atoms share the space.", "Our own script averages the atoms' charges, and gives any maximum of the density on a bond between two like atoms of a non-metal or metalloid to those atoms.", "The values leave out spin–orbit coupling.", "The remaining notes are on the crystal's structure and ground state.", "The gap in r²SCAN is typically 20 to 30% too narrow, by our tests.", "With spin–orbit coupling a gap in r²SCAN is usually too narrow, so it needn't be nearer the real one than the gap without."], "values": {"mean_charges_e": {"Pb": 1.44, "Mg": 1.78, "B": 2.4, "O": -1.58}, "mean_basin_volumes_Å3": {"Pb": 19.8, "Mg": 4.6, "B": 1.5, "O": 13.8}}, "structure": {"cell": {"a": 9.12, "b": 5.193, "c": 6.141, "beta": 116.42}, "sites": [["Pb", "4i", 0.2076, 0, 0.6861], ["Mg", "2a", 0, 0, 0], ["B", "4i", 0.4299, 0, 0.2227], ["O", "4i", 0.2635, 0, 0.1513], ["O", "8j", 0.013, 0.2702, 0.254]], "relaxed_in": "r²SCAN", "starting_structure": "a calculated one, made by putting other elements into a structure from the Materials Project or the Crystallography Open Database and relaxing it with the learned potential PET-OMat"}, "ground_state": {"method": "r²SCAN", "program": "our DFT code", "energy_above_hull_meV_per_atom": 30, "magnetic_order": "none"}, "run_times": {"this_property": ["Our DFT code, r²SCAN single point with Bader charges (11 atoms, 288 k-points): 19 s on 4 vCPUs (Intel Xeon)."]}}